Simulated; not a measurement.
{"formula": "Na6ZrO5", "space_group": "I4mm", "property": "band gap", "method": {"name": "HSE06, without phonons or spin–orbit coupling, but for the values that name the coupling", "program": "dft", "known_error": "In our tests on crystals other than halides to which it gave 4 to 6 eV, HSE06 missed 14 measured band gaps by 0.4 eV on average, nearly always too narrow, and 28 edges of absorption by as much, either way."}, "values": {"band_gap_eV": 4.12, "gap_type": "direct", "valence_top_at": "Γ", "conduction_bottom_at": "Γ", "least_direct_gap_eV": 4.12, "band_gap_with_spin_orbit_eV": 4.12}, "structure": {"cell": {"a": 7.651, "c": 5.429}, "sites": [["Na", "4b", 0, 0.5, 0], ["Na", "8c", 0.1989, 0.1989, 0.102], ["Zr", "2a", 0, 0, 0.6555], ["O", "2a", 0, 0, 0.2897], ["O", "8d", 0.2643, 0, 0.7592]], "relaxed_in": "r²SCAN", "starting_structure": "a calculated one, made by putting other elements into a structure from the Materials Project or the Crystallography Open Database and relaxing it with the learned potential PET-OMat"}, "ground_state": {"method": "r²SCAN", "program": "dft", "energy_above_hull_meV_per_atom": 13, "band_gap_eV": 3.21, "magnetic_order": "none"}, "notes_on_the_results": {"notes": ["Spin–orbit coupling doesn't change the gap in r²SCAN on this structure, and so is taken not to change HSE06's."]}, "run_times": {"this_property": ["HSE06 single point with band energies (12 atoms, 45 k-points, bands at 4 k-points): 14 s on 16 vCPUs (Intel Xeon).", "r²SCAN+SOC single point with band energies (12 atoms, 81 k-points, with a search for the band edges over many further k-points): 20 s on 16 vCPUs (Intel Xeon).", "Together these used 9.1 vCPU-minutes.", "Of these, the runs added for a study of the band edges with spin–orbit coupling (methods run: r²SCAN+SOC) used 5.3 vCPU-minutes.", "A calculation may also rest on runs that weren't added for it."]}}